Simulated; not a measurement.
{"formula": "LiCoO2", "space_group": "R-3m", "property": "the electronic and static permittivities, Born charges and optical vibrations at Γ", "method": {"name": "the dielectric response, starting from the crystal as relaxed in HSE06+D3", "program": "our DFT code", "run_in": "HSE06+D3", "as_run": ["Our DFT code calculated the response to a field and the vibrations at Γ by perturbation theory in HSE06+D3, for the relaxed crystal."], "by_quantity": ["birefringence: HSE06+D3, of the electrons alone, at long wavelengths; in size", "refractive index: HSE06+D3, of the electrons alone, at long wavelengths"], "in_general": "Perturbation theory gives the electronic permittivity and, except in most magnets, the Born charges. Where it can't take the ground state's functional, another stands in. Harmonic vibrations give the ions' part. Against measurements, r²SCAN's electronic permittivity was typically 5% off (HSE06's 2%), at worst 31% high or 66% low, and the top frequency 3%. Across 120 crystals, r²SCAN's static permittivity was typically 4% off below 20, and 21% above. Our DFT code gives the electrons' response and force constants. A repeat uses VASP. Our own scripts take slopes where runs give only forces or Berry phases, impose symmetry and sum rules, find the modes, and apply Gonze and Lee's formulas."}, "notes": ["Our DFT code calculated the response to a field and the vibrations at Γ by perturbation theory in HSE06+D3, for the relaxed crystal."], "structure": {"cell": {"a": 2.774, "c": 13.759}, "sites": [["Li", "3a", 0, 0, 0], ["Co", "3b", 0, 0, 0.5], ["O", "6c", 0, 0, 0.2403]], "relaxed_in": "HSE06+D3", "starting_structure": "a measured one from the Crystallography Open Database"}, "values": {"electronic_permittivity": 4.89, "static_permittivity": 11.4, "refractive_index": 2.21, "birefringence": 0.489, "lowest_optical_vibration_at_Γ_in_cm⁻¹": 267, "highest_vibration_at_Γ_without_the_longitudinal_shift_in_cm⁻¹": 646, "highest_vibration_at_Γ_with_the_longitudinal_shift_in_cm⁻¹": 758}, "notes_on_the_results": {"notes": ["Electronic permittivity ε∞, with the ions held: 5.58 in the plane of a and b and 3.50 along c, with a mean of 4.89. Well below the gap and above the vibrations, the mean gives a refractive index of 2.210, and the birefringence is 0.489, with the lower index for a field along c.", "Born charges in e, as means over directions: Li +1.31 (principal values +1.14, +1.14 and +1.64), Co +2.41 (principal values +1.11, +3.06 and +3.06), O −1.86 (principal values −2.10, −2.10 and −1.38).", "Static permittivity, with the ions free and the cell held: 12.9 in the plane of a and b and 8.43 along c, with a mean of 11.4. Of the 6.53 that the ions add to the mean, 2.63 comes from the vibration at 267 cm⁻¹ (kinetic energy 93% Li), 2.26 from that at 585 cm⁻¹ (66% O and 34% Co) and 1.52 from that at 443 cm⁻¹ (87% Li and 12% O). The polar vibrations' mean frequency, weighted by what each adds and taken over inverse squares, is 356 cm⁻¹.", "Optical vibrations at Γ, without the longitudinal shift, in cm⁻¹: 267* (×2), 443*, 537 (×2), 585* (×2), 643*, 646. Those marked * are infrared-active. The lowest one's kinetic energy is 93% Li, and the highest one's 100% O. With the field that a long polar wave brings, the highest frequency in any direction is 758 cm⁻¹, and that vibration's kinetic energy is 67% O and 27% Co."]}, "run_times": {"this_calculation": ["Our DFT code, HSE06+D3 DFPT Γ-point phonons with their ground state (4 atoms, 500 k-points): 59 s on 16 vCPUs (Intel Xeon).", "Our DFT code, HSE06 single point (4 atoms, 196 k-points): 7 s on 16 vCPUs (AMD EPYC).", "Our DFT code, HSE06 DFPT permittivity and Born charges with their ground state (4 atoms, 196 k-points, 256-point k-mesh for the field's response in a reduced basis, 5×5×5 k-mesh for the exact exchange in that response): 2.0 min on 16 vCPUs (AMD EPYC).", "Together these used 49 vCPU-minutes."]}}